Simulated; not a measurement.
{"formula": "ScRu2Ga2", "space_group": "P4/mbm", "property": "relaxed structure and formation energy", "method": {"name": "r²SCAN", "program": "dft", "known_error": "On alloys and other crystals with few anions or none in our tests, it missed measured formation enthalpies by 0.05 eV per atom and volumes by 1.5% on average. Its competing phases and elements may have used any of our builds. Put on one zero, their energies agreed within 0.13 meV per atom in nine of ten, but about one magnetic run in fifty ended in another state."}, "notes": ["A learned potential took the relaxation's first steps, and DFT finished it. No distortion of lower symmetry was looked for, except any that an order of spins or orbitals brings, so the crystal may be unstable against one.", "The hull is built from a list of measured and predicted phases of these elements, in the same method. Most of those were relaxed by a learned potential and then loosely by DFT, which in a few left the potential's cell as it was.", "In our tests the cohesive energies of 22 transition metals missed by 0.4 eV per atom on average, and a compound carries its elements' errors in proportion.", "The states at the Fermi level are averaged over about 0.1 eV.", "The formation energy is relative to hcp Sc (ferromagnetic in r²SCAN, unlike the real metal; the moments lower that metal by about 40 meV per Sc atom), hcp Ru and α-Ga.", "Our list of phases has no other structure of this formula, so none was compared."], "caution": "Some of these results are doubtful; see the notes after them.", "structure": {"cell": {"a": 7.075, "c": 3.022}, "sites": [["Sc", "2a", 0, 0, 0], ["Ru", "4h", 0.1676, 0.6676, 0.5], ["Ga", "4g", 0.3709, 0.8709, 0]], "relaxed_in": "r²SCAN", "before_relaxation": {"source": "a calculated one from the Open Quantum Materials Database", "space_group": "P4/mbm", "cell": {"a": 7.133, "c": 3.04}, "sites": [["Sc", "2a", 0, 0, 0], ["Ru", "4h", 0.168, 0.668, 0.5], ["Ga", "4g", 0.3706, 0.8706, 0]]}}, "values": {"formation_energy_eV_per_atom": -0.531, "energy_above_hull_meV_per_atom": 18, "cohesive_energy_eV_per_atom": 4.99, "band_gap_eV": 0.0, "states_at_fermi_level_per_eV_per_atom": 0.33, "unenhanced_sommerfeld_coefficient_mJ_per_K2_per_mol_of_atoms": 0.78, "density_g_per_cm3": 8.49, "volume_Å3_per_atom": 15.12, "magnetic_order": "none", "dimensions_of_bonding": 3, "is_polar": false, "nearest_neighbours_Å": {"Ru–Ga": 2.53, "Sc–Ga": 2.78}, "neighbours": {"Sc": "4 Ga at 2.78 Å, 2 Sc at 3.02 Å and 8 Ru at 3.04 Å", "Ru": "6 Ga (2 at 2.53 and 4 at 2.60 Å), 2 Ru at 3.02 Å and 4 Sc at 3.04 Å", "Ga": "6 Ru (2 at 2.53 and 4 at 2.60 Å), 3 Ga (1 at 2.58 and 2 at 3.02 Å) and 2 Sc at 2.78 Å"}, "lowest_mixture_of_other_formulas": [{"formula": "ScRuGa", "space_group": "P-62m", "share_of_atoms": 0.4, "formation_energy_eV_per_atom": -0.665, "structure_is_by_analogy": true}, {"formula": "ScRu3Ga2", "space_group": "P-3m1", "share_of_atoms": 0.4, "formation_energy_eV_per_atom": -0.488, "structure_is_by_analogy": true}, {"formula": "RuGa2", "space_group": "Fddd", "share_of_atoms": 0.2, "formation_energy_eV_per_atom": -0.439, "structure_is_from": "the Materials Project"}], "energy_above_that_mixture_meV_per_atom": 18}, "notes_on_the_results": {"notes": ["In a separate calculation of its elastic constants at 0 K, a strain lowered the structure's energy, so it came out mechanically unstable. These values are for it undistorted.", "The relaxed crystal is itself among the listed phases, one from OQMD.", "No lower state came from starting with parallel spins."]}, "run_times": {"relaxation_and_ground_state": ["The learned potential PET-MAD, first guess at the structure, which DFT may not use (10 atoms): 9 s on 4 vCPUs (AMD EPYC).", "r²SCAN single point, 5 runs (10 atoms): from 9 s (216 k-points, light settings) to 17 s (550 k-points) on 4 vCPUs (AMD EPYC), summing to 69 s.", "r²SCAN relaxation (10 atoms, 252 k-points, 5 steps): 20 s on 4 vCPUs (AMD EPYC).", "r²SCAN single point with band energies (10 atoms, 288 k-points, bands at 168 k-points): 11 s on 16 vCPUs (AMD EPYC).", "Together these used 9.5 vCPU-minutes."]}}